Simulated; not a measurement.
{"formula": "Cd2B2O5", "space_group": "P-1", "property": "quasiparticle band gap", "method": {"name": "G₀W₀ from r²SCAN, without phonons or spin–orbit coupling, but for the values that name the coupling", "program": "dft", "known_error": "In our tests on 25 oxides such as SnO₂, CaO and LaAlO₃, G₀W₀ from r²SCAN missed 12 measured band gaps by 0.4 eV on average, either way, and lay 0.3 above 13 edges of absorption."}, "notes": ["For the gap with spin–orbit coupling, each band edge is moved as the coupling moves it in r²SCAN.", "Excitons absorb light below this gap: by some tens of meV in a covalent semiconductor, by up to several tenths of an eV in an oxide, and by 1 to 4 eV where molecular ions or separate groups, such as NO₂⁻ or VO₄³⁻, hold them.", "The DFT code gives the quasiparticle levels, and our own scripts extrapolate them in plane waves and k-points and interpolate them onto a denser mesh of k-points.", "Coordinates of k are in the reciprocal axes of the conventional cell."], "caution": "Some of these results are doubtful; see the notes after them.", "structure": {"cell": {"a": 3.45, "b": 6.372, "c": 9.965, "alpha": 105.72, "beta": 90.78, "gamma": 91.82}, "sites": [["Cd", "2i", 0.2257, 0.3473, 0.0924], ["Cd", "2i", 0.2495, 0.7764, 0.6255], ["B", "2i", 0.3227, 0.8745, 0.1813], ["B", "2i", 0.3284, 0.3274, 0.656], ["O", "2i", 0.2007, 0.0802, 0.1981], ["O", "2i", 0.2569, 0.2922, 0.5177], ["O", "2i", 0.2713, 0.705, 0.0645], ["O", "2i", 0.2737, 0.524, 0.7495], ["O", "2i", 0.4767, 0.1527, 0.6999]], "relaxed_in": "r²SCAN", "starting_structure": "a measured one from the Crystallography Open Database"}, "values": {"band_gap_eV": 5.12, "gap_type": "indirect, but nearly direct", "valence_top_at": "near k = (0.33, 0, −0.33)", "conduction_bottom_at": "Γ", "least_direct_gap_eV": 5.15, "least_direct_gap_at": "Γ", "numerical_error_eV": 0.09, "quasiparticle_weight_at_valence_top": 0.78, "quasiparticle_weight_at_conduction_bottom": 0.85, "gap_between_the_same_states_in_r²SCAN_eV": 3.17, "gap_between_the_same_states_with_bare_exchange_eV": 12.7, "band_gap_with_spin_orbit_eV": 5.12, "least_direct_gap_with_spin_orbit_eV": 5.15}, "ground_state": {"method": "r²SCAN", "program": "dft", "energy_above_hull_meV_per_atom": 0, "band_gap_eV": 3.17, "magnetic_order": "none"}, "notes_on_the_results": {"notes": ["Other k-points, in another valley or along a flat band, lie so near an edge in energy that whether the gap is direct is too close to tell. Taken at face value, the valence band is 0.01 eV lower at a point near k = (−0.19, 0.08, 0.17) than at a point near k = (0.33, 0, −0.33).", "On 32 k-points, with the screening and the empty bands cut off at 100 eV, G₀W₀'s gap is an unconverged 4.61 eV. Extrapolating the mesh, from 16 and 32 points, changes that by −0.01 eV. Extrapolating the basis, by runs with harder PAW files and cutoffs of up to 260 eV on a coarser mesh, and by a remainder that is fitted to higher cutoffs in small cells, changes it by +0.52 eV. An edge lies between the mesh's points, where the correction is interpolated. The numerical error is about ±0.09 eV, mostly from the basis.", "Spin–orbit coupling changes r²SCAN's gap by under 0.02 eV."]}, "run_times": {"this_property": ["G₀W₀@r²SCAN quasiparticle energies with their ground state, 3 runs (18 atoms): from 20 s (16 k-points, 555 bands, 100 eV screening cutoff) to 41 s (4 k-points, 2,082 bands, 260 eV screening cutoff) on 16 vCPUs, summing to 1.7 min.", "G₀W₀@r²SCAN quasiparticle energies with their ground state, 3 runs (18 atoms, 4 k-points): from 11 s (555 bands, 100 eV screening cutoff) to 61 s (1,090 bands, 165 eV screening cutoff) on 4 vCPUs (Intel Xeon), summing to 1.7 min.", "r²SCAN single point with band energies (18 atoms, 48 k-points, bands at 15 k-points): 12 s on 4 vCPUs (AMD EPYC).", "r²SCAN+SOC single point with band energies (18 atoms, 48 k-points, with a search for the band edges over many further k-points): 23 s on 16 vCPUs (Intel Xeon).", "Together these used 41 vCPU-minutes."]}}